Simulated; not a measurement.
{"formula": "CaCoC2", "space_group": "Amm2", "property": "magnetic ground state among collinear orders", "method": {"name": "r²SCAN", "program": "dft", "known_error": "On metals of V to Ni other than oxides and halides in our tests, it told rightly whether a magnet has a net moment or is an antiferromagnet in 82 of 96, made strong magnets' net moments 14% too large on average, and gave moments to 13 of 22 that have no magnetic order. Its competing phases and elements may have used any of our builds. Put on one zero, their energies agreed within 0.13 meV per atom in nine of ten, but about one magnetic run in fifty ended in another state."}, "notes": ["The moments are spins alone, and a site's is that within a sphere whose radius is about 0.4 of its atom's shortest bond.", "r²SCAN puts the magnetic metals Cr, Fe and Co too low in energy beside many of their compounds, so one that has been made can seem unstable, most of all where that element is among its competing phases.", "Plain r²SCAN's moments in the antiferromagnetic metals that we tested were about right where the measured ones are large, but 1 to 2 μB too high where those are about 2 μB or less. Plain r²SCAN also gives moments, small or large, to many metals that have no magnetic order."], "caution": "Some of these results are doubtful; see the notes after them.", "structure": {"cell": {"a": 3.802, "b": 4.512, "c": 5.86}, "sites": [["Ca", "2a", 0, 0, 0], ["Co", "2b", 0.5, 0, 0.3843], ["C", "4e", 0.5, 0.1496, 0.7015]], "relaxed_in": "r²SCAN", "starting_structure": "a calculated one from the Open Quantum Materials Database"}, "values": {"magnetic_order": "antiferromagnetic", "kind_of_order_is_decided_in_this_method": true, "net_moment_μB_per_formula_unit": 0.0, "site_moments_μB": {"Co": [1.07, -1.07]}, "list_of_orders": [{"order": "the ground state's order (spins opposed in none of the Co–Co pairs at 3.67 Å and half at 3.82 Å)", "energy_meV_per_magnetic_atom": -8.1}, {"order": "spins opposed in none of the Co–Co pairs at 3.67 Å and all at 3.82 Å", "energy_meV_per_magnetic_atom": -0.6}, {"order": "parallel spins", "energy_meV_per_magnetic_atom": 0}, {"order": "spins opposed in 1/4 of the Co–Co pairs at 3.67 Å and none at 3.82 Å (0.8 μB on Co)", "energy_meV_per_magnetic_atom": 17.6}, {"order": "spins opposed in all of the Co–Co pairs at 3.67 Å and all at 3.82 Å (0.5 μB on Co)", "energy_meV_per_magnetic_atom": 23}]}, "ground_state": {"method": "r²SCAN", "program": "dft", "energy_above_hull_meV_per_atom": 57}, "notes_on_the_results": {"notes": ["By their coarse meshes of k-points, the list's energies can be several meV off.", "Spins are parallel out to 3.70 Å, and opposed in half of the Co–Co pairs at 3.80 Å and in none at 4.51 Å. The spins form (100) layers 3.8 Å apart, two up and two down.", "This is the lowest state found from 12 collinear starts. The list's distances and energies, per Co, are from rougher runs with fewer k-points, on the structure relaxed from parallel spins. With the two compared states relaxed and with the full k-points, this state lies 15.4 meV per Co below parallel spins. The list leaves out further states, from +26 up.", "In its magnetic order, a distortion shifts atoms by up to 0.02 Å, which is averaged out in the structure that is given."]}}